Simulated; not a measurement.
{"property": "formation energy and charge levels of a defect in a 2D semiconductor or insulator", "host": "monolayer WS₂ (2H) under 2% biaxial compression", "formula": "WS2", "defect": "an interstitial of H inside the layer", "symbol": "H_i", "series": ["Interstitials in monolayer WS₂ under 2% biaxial compression, with what is put in changing", "H_i in monolayer WS₂, with the biaxial strain changing"], "method": "Plane-wave PAW DFT in our DFT code, on a free-standing monolayer that repeats only in its plane, with no symmetry and no vibrations. r²SCAN+rVV10 made 61 rough relaxations in a cell of 48 sites at one k-point, from different sites, remade bonds, random moves and net spins, and from the lowest neutral shapes among 120 relaxations in a learned potential. The search had no starts from the learned potential PET-MAD. In 3,051 other cases its starts gave a neutral form over 0.1 eV (4% of a typical gap) below the other first starts' in 1.0%, and such a form of another defect in 2.4%. That test covered only neutral states. r²SCAN+rVV10 relaxed the lowest few at each charge in the main cell of 108 sites at Γ, and HSE06, which has no dispersion here, relaxed the lowest few of those, and each charge's shape at the next. r²SCAN+rVV10 also tried HSE06's lowest. rev-vdW-DF2 relaxed only r²SCAN+rVV10's lowest, or failing that HSE06's. Each of these three functionals has its own lattice, which is strained and held. Forces were brought under 0.025 eV/Å. The charges from −2 to +2 were tried. The screened hybrid is a single point on HSE06's structure. It is r²SCAN with a share of exact exchange that follows the sheet's calculated screening, from 7% at short range to 100% at long range. Spin–orbit coupling is only in the values that name it, which are single points with any moment along the normal. Each listed charge's lowest state in the main cell was tested by our DFT code's search for lower electronic states. A charged cell is corrected to a lone defect by our own form of the dielectric-slab correction (after Komsa and others, Phys. Rev. X 4, 031044), with r²SCAN+rVV10's static polarisabilities and the far atoms' potentials.", "lab_check_and_known_error": "This kind missed its lab check for levels, sites and ionisation energies, and passed it for the type of doping. The levels were measured by tunnelling in Mo and W dichalcogenides on substrates, while these sheets are free, and are themselves uncertain by 0.1 to 0.35 eV. With spin–orbit shifts added, HSE06's one-electron levels missed 21 measured depths by 0.30 eV on average (14% of the gap, against a mark of 10%), mostly by being shallower, and ordered 87% of clearly different pairs rightly. Its charge transition levels missed 12 by 0.29 eV (15%), the screened hybrid's by 0.27 (14%), and both ordered only 55% rightly. HSE06 had the measured type of doping in 24 of 26 cases, and the site, shape or spin in 10 of 14, some of them measured on thicker crystals, and two hosts' ionisation energies missed by 3% on average. Before doubtful measurements were set aside those were 25 of 29, 10 of 15 and, for three hosts, 6%. No formation energy was checked against a measurement. In r²SCAN+rVV10, and mostly in Mo and W dichalcogenides, a cell about twice as large moved formation energies and levels by 0.02 eV on average (under 1% of the mean energy or gap), though a shallow carrier's can move by 0.2. In that functional VASP repeated 49 formation energies to 0.02 eV on average (0.7% of their mean size), and 99 levels to under 0.01 eV (0.3% of the gap). In 59 cases from across this kind, a search with three times the starts found an HSE06 state that was over 0.1 eV lower (4% of a typical gap) at 10 of 195 charges, by up to 0.85 eV, though at none in a Mo or W dichalcogenide.", "definitions": "A defect counts as named while its guests stay near their sites and no other atom leaves its own by most of a bond. Other defects of the same atoms, such as swaps, weren't searched in full. Charge transition levels are thermodynamic, between the lowest shapes and spins found at each charge, and include the weakly screened energy of charging a sheet in vacuum. Of the band gaps, only the screened hybrid's and G₀W₀'s have that energy too, so a level just beyond another method's edge (a negative depth) can be inside a free sheet's gap. The screened hybrid's depths can be a few tenths of an eV too large, as its gap is mostly wider than G₀W₀'s and lacks spin–orbit coupling. A substrate or a dielectric would narrow the gap, and make donors and acceptors shallower. A carrier spreads over the cell if its mean weight on the outer half of the atoms is over 60% of that on all. A charge that is only such a carrier isn't counted, and a method that doesn't hold a charge has no value for its levels. A defect that is positive at mid-gap acts as a donor, and one that is negative as an acceptor, while a neutral one may still be a deep trap. There two charges are given where a level lies within 0.1 eV, and a neutral defect's spread carrier counts as given up. The screening length is 2π times the in-plane polarisability. One-electron levels are Kohn–Sham eigenvalues above that method's valence band, aligned by the far atoms with no charge correction. They're among the ten bands on either side of the last filled one, less those that spread over the cell. Without spin or spin–orbit coupling each holds two electrons. HSE06's solid reservoirs have r²SCAN+rVV10's cells, which are scaled to its own minimum unless they hold layers, chains or molecules. In a limit that is rich in one of the host's elements, the monolayer sets the other's, and no further compound is considered. A method in which the monolayer is unstable against its elements has no such limits. Heights count from the bent sheet, and nearest atoms are in Å from the defect's middle, with z along the normal. Moments are Hirshfeld's. A small v is a vacancy.", "notes": ["In HSE06 and r²SCAN+rVV10 neutral H_i is metastable, since the same atoms are lower as another defect, which is described at the end. No barrier between them was calculated, and no other neutral value is of that form.", "H_i(-1) is counted, in r²SCAN+rVV10 and the runs that start from it, with a net spin of 2 μB.", "H_i(-1) has another spin within 0.05 eV in HSE06, so its spin is undecided.", "At the charge +2, r²SCAN+rVV10 didn't hold a further hole at the defect.", "In r²SCAN+rVV10 the level to the charge -2 lies well inside the conduction band, and isn't listed."], "host_values": {"lattice_constants_Å": {"HSE06": [3.096], "r²SCAN+rVV10": [3.107], "rev-vdW-DF2": [3.11]}, "bonds_in_HSE06_Å": {"W–S": [2.39]}, "band_gap_eV": {"HSE06": 2.55, "screened hybrid": 3.12, "r²SCAN+rVV10": 2.11, "rev-vdW-DF2": 1.87, "r²SCAN+rVV10 with spin–orbit coupling": 1.76}, "valence_band_from_the_vacuum_eV": {"HSE06": -6.03, "screened hybrid": -6.36, "r²SCAN+rVV10": -5.87, "rev-vdW-DF2": -5.84, "r²SCAN+rVV10 with spin–orbit coupling": -5.65}, "static_screening_length_in_r²SCAN+rVV10_Å": 36.9, "formation_energy_eV_per_formula_unit": {"HSE06": -2.7, "r²SCAN+rVV10": -2.5, "rev-vdW-DF2": -2.45}}, "formation_energy_when_neutral_eV": {"caution": "Some of these results are doubtful; see the notes after them.", "from H₂ gas": {"HSE06": 2.22, "r²SCAN+rVV10": 2.08, "rev-vdW-DF2": 2.0}, "notes_on_the_results": {"caution": ["At the charge 0 the same atoms were 0.2 eV lower as another defect, in HSE06, which isn't counted."]}}, "energy_released_as_the_free_neutral_atom_joins_the_sheet_eV": {"HSE06": 0.04, "r²SCAN+rVV10": 0.26, "rev-vdW-DF2": 0.43}, "charge_with_the_Fermi_level_at_mid_gap": {"HSE06": "+1", "screened hybrid": "+1", "r²SCAN+rVV10": "+1", "rev-vdW-DF2": "+1"}, "charges_stable_within_the_gap": {"HSE06": [1, 0], "screened hybrid": [1, 0, -1]}, "charge_transition_levels": [{"transition": "(+1/0)", "caution": "Some of these results are doubtful; see the notes after them.", "from_the_vacuum_eV": {"HSE06": -4.38, "screened hybrid": -4.43, "r²SCAN+rVV10": -4.47, "rev-vdW-DF2": -4.61, "r²SCAN+rVV10 with spin–orbit coupling": -4.5}, "above_the_valence_band_eV": {"HSE06": 1.65, "screened hybrid": 1.93, "r²SCAN+rVV10": 1.39, "rev-vdW-DF2": 1.23, "r²SCAN+rVV10 with spin–orbit coupling": 1.15}, "below_the_conduction_band_eV": {"HSE06": 0.9, "screened hybrid": 1.2, "r²SCAN+rVV10": 0.72, "rev-vdW-DF2": 0.64, "r²SCAN+rVV10 with spin–orbit coupling": 0.61}, "notes_on_the_results": {"caution": ["At the charge 0 the same atoms were 0.2 eV lower as another defect, in HSE06, which isn't counted."]}}, {"transition": "(0/-1)", "caution": "Some of these results are doubtful; see the notes after them.", "from_the_vacuum_eV": {"HSE06": -3.39, "screened hybrid": -3.46, "r²SCAN+rVV10": -3.59, "rev-vdW-DF2": -3.76, "r²SCAN+rVV10 with spin–orbit coupling": -3.64}, "above_the_valence_band_eV": {"HSE06": 2.64, "screened hybrid": 2.9, "r²SCAN+rVV10": 2.27, "rev-vdW-DF2": 2.08, "r²SCAN+rVV10 with spin–orbit coupling": 2.01}, "below_the_conduction_band_eV": {"HSE06": -0.09, "screened hybrid": 0.22, "r²SCAN+rVV10": -0.17, "rev-vdW-DF2": -0.21, "r²SCAN+rVV10 with spin–orbit coupling": -0.25}, "notes_on_the_results": {"caution": ["At the charge -1, r²SCAN+rVV10 has another shape or spin than HSE06, and rev-vdW-DF2 starts from that. At the charge 0 the same atoms were 0.2 eV lower as another defect, in HSE06, which isn't counted."]}}], "agreement_of_the_methods": "HSE06, r²SCAN+rVV10 and rev-vdW-DF2 agree on the sign of the formation energy from the elements, and span 0.22 eV, or 10% of the largest. HSE06, screened hybrid, r²SCAN+rVV10 and rev-vdW-DF2 agree on its charge at mid-gap. From the vacuum, the 4 functionals' (+1/0) levels span 0.23 eV, or 9% of HSE06's gap. From the vacuum, the 4 functionals' (0/-1) levels span 0.37 eV, or 15% of HSE06's gap.", "states": [{"charge": 1, "method": "HSE06", "net_spin_μB": 0, "structure": "One H lies in the sheet's middle plane, in a hollow, with 3 W at 1.83 Å.", "Bader_charges_e": ["H -0.37"], "one_electron_levels_in_the_gap_eV": {"HSE06": ["2.34 (×2): empty, 49% on W, 45% on S, 5% on H"], "r²SCAN+rVV10 with spin–orbit coupling": ["1.59 (×4): empty"]}, "charge_correction_eV": 0.81, "nearest_atoms": ["H 0.00 0.00 0.00", "W 1.58 -0.91 0.00", "W 0.00 1.83 0.00", "W -1.58 -0.91 0.00", "S 1.57 0.91 1.59", "S -1.57 0.91 1.59", "S 0.00 -1.82 1.59", "S 1.57 0.91 -1.59", "S -1.57 0.91 -1.59", "S 0.00 -1.81 -1.59", "W 3.11 1.80 0.00", "W -3.11 1.80 0.00", "W 0.00 -3.59 0.00"]}, {"charge": 0, "method": "HSE06", "net_spin_μB": 1, "structure": "One H lies in the sheet's middle plane, in a hollow, with 3 W at 1.82 (×2) and 1.97 Å.", "largest_moments_μB": ["W 0.48", "W 0.07", "W 0.06"], "Bader_charges_e": ["H -0.32"], "one_electron_levels_in_the_gap_eV": {"HSE06": ["1.58: up, filled, 53% on W, 39% on S, 8% on H"], "r²SCAN+rVV10 with spin–orbit coupling": ["1.43: filled"]}, "nearest_atoms": ["H 0.00 0.00 0.00", "W 1.56 -0.94 0.00", "W -1.56 -0.94 0.00", "W 0.00 1.97 0.00", "S 1.54 0.91 -1.58", "S 1.54 0.91 1.58", "S -1.54 0.91 -1.58", "S -1.54 0.91 1.58", "S 0.00 -1.84 -1.60", "S 0.00 -1.84 1.60", "W 3.09 1.81 0.00", "W -3.09 1.81 0.00", "W 0.00 -3.60 0.00"]}, {"charge": -1, "method": "HSE06", "net_spin_μB": 0, "structure": "One H lies in the sheet's middle plane, bridging two atoms, with 3 W at 1.80 (×2) and 2.10 Å.", "Bader_charges_e": ["H -0.29"], "one_electron_levels_in_the_gap_eV": {"HSE06": ["1.78: filled, 53% on W, 42% on S, 5% on H"], "r²SCAN+rVV10 with spin–orbit coupling": ["1.47: filled", "1.55: filled"]}, "charge_correction_eV": 0.84, "nearest_atoms": ["H 0.00 0.00 0.00", "W 1.55 -0.93 0.00", "W -1.55 -0.93 0.00", "W 0.00 2.10 0.00", "S 1.51 0.93 1.56", "S 1.51 0.93 -1.56", "S -1.51 0.93 1.56", "S -1.51 0.93 -1.56", "S 0.00 -1.83 1.60", "S 0.00 -1.83 -1.60", "W 3.08 1.83 0.00", "W -3.08 1.83 0.00", "W 0.00 -3.59 0.00"], "next_states_found": [{"higher_by_eV": {"HSE06": 0.0}, "net_spin_μB": 2, "structure": "One H lies in the sheet's middle plane, in a hollow, with 3 W at 1.89 and 1.92 (×2) Å."}, {"higher_by_eV": {"HSE06": 0.07}, "net_spin_μB": 0, "structure": "One H lies in the sheet's middle plane, in a hollow, with 3 W at 1.79, 1.89 and 2.05 Å. Its moments are opposed (a broken-symmetry state), so this isn't a true gap between multiplets."}]}], "the_same_neutral_atoms_as_another_defect": {"lower_by_eV": {"HSE06": 0.25, "r²SCAN+rVV10": 0.17}, "method": "HSE06", "net_spin_μB": 1, "structure": "One H lies 1.10 Å beyond the sheet's outer plane of atoms, leaning from its nearest atom, with 1 S at 1.41 Å."}, "run_times": ["r²SCAN+rVV10 single point in our DFT code (48 atoms): 15 s on 4 vCPUs (AMD EPYC).", "r²SCAN+rVV10 rough relaxations of the search, up to eight in turn, in our DFT code, 15 runs (49 atoms): 27 to 1,572 s each on 4 vCPUs (AMD EPYC 9755).", "relaxations with a learned potential, and not DFT (49 atoms): 3 s on one shared H100.", "r²SCAN+rVV10 single point in our DFT code, 5 runs (108 to 109 atoms): 55 to 131 s each on 16 vCPUs (AMD EPYC 9755, Intel Xeon, Intel Xeon 6975P-C).", "r²SCAN+rVV10 relaxation in our DFT code, 9 runs (109 atoms): 98 to 485 s each on 16 vCPUs (AMD EPYC 9755, Intel Xeon 6975P-C, Intel Xeon Platinum 8488C).", "HSE06 single point in our DFT code (108 atoms): 150 s on 16 vCPUs (AMD EPYC).", "HSE06 relaxation in our DFT code, 11 runs (109 atoms): 14 to 54 s each on one H100.", "r²SCAN+rVV10 search for a lower electronic state in our DFT code, 5 runs (109 atoms): 297 to 549 s each on 16 vCPUs (AMD EPYC 9755).", "HSE06 search for a lower electronic state in our DFT code, 4 runs (109 atoms): 37 to 51 s each on one H100.", "screened hybrid single point in our DFT code (108 atoms): 30 s on one H100.", "screened hybrid single point with a search for a lower electronic state in our DFT code, 3 runs (109 atoms): 39 to 94 s each on one H100.", "rev-vdW-DF2 single point in our DFT code (108 atoms): 76 s on 16 vCPUs (Intel Xeon).", "rev-vdW-DF2 relaxation with a search for a lower electronic state in our DFT code, 3 runs (109 atoms): 104 to 342 s each on 16 vCPUs (AMD EPYC 9755).", "r²SCAN+rVV10 spin–orbit single point in our DFT code (108 atoms): 12 s on one H100.", "r²SCAN+rVV10 spin–orbit single point with a search for a lower electronic state in our DFT code, 3 runs (109 atoms): 19 to 43 s each on one H100."]}